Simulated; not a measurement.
{"conductor": "Mo3Al (A15)", "space_group": "Pm-3n (223)", "shape": "a free-standing (100) film with both faces ending in Al and Mo", "atoms_in_the_bare_cut's_repeat": "Al2Mo5", "nominal_thickness_nm_at_r²SCAN's_lattice": 0.43, "series": ["The (100) films of Mo3Al (A15) with both faces ending in Al and Mo"], "about": "The ballistic conductance counts the channels that are open along the current, with the atoms at rest. It's the most that this perfect periodic structure could pass, with ideal contacts, and isn't a resistivity: a real line conducts far less once it's longer than a mean free path, and roughness can scatter its surface's states most.", "method": "Plane-wave PAW DFT in VASP, in r²SCAN, PBEsol, RPBE and PBEsol+SOC, at 450 eV, with the datasets Al and Mo_pv, about 15 Å of vacuum and no dipole correction. The structure is r²SCAN's, and in PBEsol and RPBE it's scaled evenly to that method's own bulk volume, without being relaxed again. PBEsol+SOC adds spin–orbit coupling to PBEsol's converged potential, without further self-consistency. The self-consistent run, which gives the work function, has a Gaussian smearing of 0.06 eV, and k-points that span 60 Å or more. In its fixed potential we took the bands and their slopes at 495 k-points in r²SCAN, on a mesh that is 3 times as fine near the Fermi level. Our own script then continued each level linearly across its cell of that mesh, found the chemical potential at 300 K, and averaged the number of open channels over the electrons' energies. The bulk's values are calculated likewise, along the same direction. The nominal thickness is that of a layer that holds the conductor's atoms at the bulk's mean volume for an atom. The excess energy is at 0 K, over as much of the bulk crystal as its atoms make, with the rest as Al metal. That is a lower bound, as the conductor may form a richer compound before it can stand beside that element. 1 fΩ m² is 10⁻¹⁵ Ω m², and one quantum is 77.5 µS.", "structure_found_by": "It's a flat cut through the crystal. It keeps r²SCAN's bulk lattice along its plane, in the shortest repeat. PBEsol relaxed all its atoms, both as cut and from a shaken start with no symmetry. The shaken one ended no lower, to within 4 meV, so r²SCAN then relaxed the other. Longer repeats and other packings weren't searched, so it needn't be the lowest form, and a real film might reconstruct or break up. r²SCAN's relaxation has 0.1 eV of smearing, and k-points that span 40 Å or more. With those it also tried a start with parallel moments and one with mixed signs. The cell is 0.007 eV lower with moments, so it was relaxed again with them, and the other methods start from those. Each method's final run also started from larger moments, whose state is taken, with no further relaxation, if it's over 3 meV lower. Another magnetic order may be lower still.", "tests": "Our sums gave free electrons' exact conductance within 1% in one, two and three dimensions, but they can miscount at a node or a small gap, usually upwards, unless the mesh there is very fine. Several metals' bulk conductances are within about 1% of those that a second code, our DFT code, gave by another method, and CoSi's and CuAl2's within 3%. A finer mesh moved most tested bulks' by at most about 1%. In seven films, of Cu, Ru, Mo, NiAl, MoP, CoSi and NbAs, a cutoff of 600 eV, 5 Å more vacuum, denser k-points or a finer mesh for the bands moved r²SCAN's conductance by at most 1.1%, its excess energy by 0.4% and its work function by 0.03 eV (0.7%). ", "lab_check": "The conductance hasn't been checked against measurements. The work functions missed our check, on 24 clean faces of ten elements, in films of 1.5 nm or more, against Derry, Kern and Worth's recommended values (as arXiv:1902.07811 quotes them). On average r²SCAN's were 0.28 eV (5.9%) off, PBEsol's 0.20 eV (4.2%) and RPBE's 0.41 eV (8.7%), mostly too low, where our mark was 5%. Their changes between faces were 38 to 43% off, against a mark of 35%, though about 89% had the right sign.", "doubts": ["Some of these results are doubtful; see the notes after them."], "results": {"r²SCAN": {"ballistic_conductance_along": {"[010]": {"in_quanta_of_2e2_over_h_per_nm_of_width": 3.76, "per_area_of_the_cross_section_per_fOhm_m2": 0.672, "the_bulk's_per_fOhm_m2": 0.575, "over_the_bulk's": 1.17, "quanta_with_the_chemical_potential_shifted_by_eV": {"-0.2": 4.95, "-0.1": 4.99, "+0.1": 3.91, "+0.2": 3.89}, "percent_in_the_up_spin": 45, "conductivity_over_the_bulk's_if_all_states_had_one_lifetime": 0.97}, "[001]": {"in_quanta_of_2e2_over_h_per_nm_of_width": 3.76, "per_area_of_the_cross_section_per_fOhm_m2": 0.672, "the_bulk's_per_fOhm_m2": 0.575, "over_the_bulk's": 1.17, "quanta_with_the_chemical_potential_shifted_by_eV": {"-0.2": 4.95, "-0.1": 4.99, "+0.1": 3.91, "+0.2": 3.89}, "percent_in_the_up_spin": 45, "conductivity_over_the_bulk's_if_all_states_had_one_lifetime": 0.97}}, "density_of_states_at_the_chemical_potential_per_eV_and_atom_of_the_conductor": 0.817, "the_bulk's_density_of_states": 0.425, "work_function_eV": 4.68, "excess_energy_eV_per_atom": 1.192, "excess_energy_per_nominal_surface_J_m2": 2.73, "moments_in_the_atoms'_spheres_muB": {"least": -0.1, "most": 0.22, "sum": 0.78}}, "PBEsol": {"lengths_scaled_by": 0.9939, "ballistic_conductance_along": {"[010]": {"in_quanta_of_2e2_over_h_per_nm_of_width": 5.28, "per_area_of_the_cross_section_per_fOhm_m2": 0.95, "the_bulk's_per_fOhm_m2": 0.556, "over_the_bulk's": 1.71, "quanta_with_the_chemical_potential_shifted_by_eV": {"-0.2": 5.55, "-0.1": 4.65, "+0.1": 4.86, "+0.2": 4.11}, "conductivity_over_the_bulk's_if_all_states_had_one_lifetime": 1.28}, "[001]": {"in_quanta_of_2e2_over_h_per_nm_of_width": 5.28, "per_area_of_the_cross_section_per_fOhm_m2": 0.95, "the_bulk's_per_fOhm_m2": 0.556, "over_the_bulk's": 1.71, "quanta_with_the_chemical_potential_shifted_by_eV": {"-0.2": 5.55, "-0.1": 4.65, "+0.1": 4.86, "+0.2": 4.11}, "conductivity_over_the_bulk's_if_all_states_had_one_lifetime": 1.28}}, "density_of_states_at_the_chemical_potential_per_eV_and_atom_of_the_conductor": 1.35, "the_bulk's_density_of_states": 0.406, "work_function_eV": 4.67, "excess_energy_eV_per_atom": 1.22, "excess_energy_per_nominal_surface_J_m2": 2.83, "moments_in_the_atoms'_spheres_muB": "none"}, "RPBE": {"lengths_scaled_by": 1.0081, "ballistic_conductance_along": {"[010]": {"in_quanta_of_2e2_over_h_per_nm_of_width": 4.97, "per_area_of_the_cross_section_per_fOhm_m2": 0.882, "the_bulk's_per_fOhm_m2": 0.564, "over_the_bulk's": 1.56, "quanta_with_the_chemical_potential_shifted_by_eV": {"-0.2": 5.49, "-0.1": 4.51, "+0.1": 4.77, "+0.2": 3.96}, "conductivity_over_the_bulk's_if_all_states_had_one_lifetime": 1.26}, "[001]": {"in_quanta_of_2e2_over_h_per_nm_of_width": 4.97, "per_area_of_the_cross_section_per_fOhm_m2": 0.882, "the_bulk's_per_fOhm_m2": 0.564, "over_the_bulk's": 1.56, "quanta_with_the_chemical_potential_shifted_by_eV": {"-0.2": 5.49, "-0.1": 4.51, "+0.1": 4.77, "+0.2": 3.96}, "conductivity_over_the_bulk's_if_all_states_had_one_lifetime": 1.26}}, "density_of_states_at_the_chemical_potential_per_eV_and_atom_of_the_conductor": 1.3, "the_bulk's_density_of_states": 0.461, "work_function_eV": 4.45, "excess_energy_eV_per_atom": 1.059, "excess_energy_per_nominal_surface_J_m2": 2.39, "moments_in_the_atoms'_spheres_muB": "none"}, "PBEsol+SOC": {"lengths_scaled_by": 0.9939, "ballistic_conductance_along": {"[010]": {"in_quanta_of_2e2_over_h_per_nm_of_width": 5.04, "per_area_of_the_cross_section_per_fOhm_m2": 0.908, "the_bulk's_per_fOhm_m2": 0.554, "over_the_bulk's": 1.64, "quanta_with_the_chemical_potential_shifted_by_eV": {"-0.2": 5.25, "-0.1": 4.59, "+0.1": 4.77, "+0.2": 3.93}, "conductivity_over_the_bulk's_if_all_states_had_one_lifetime": 1.27}, "[001]": {"in_quanta_of_2e2_over_h_per_nm_of_width": 5.04, "per_area_of_the_cross_section_per_fOhm_m2": 0.908, "the_bulk's_per_fOhm_m2": 0.554, "over_the_bulk's": 1.64, "quanta_with_the_chemical_potential_shifted_by_eV": {"-0.2": 5.25, "-0.1": 4.59, "+0.1": 4.77, "+0.2": 3.93}, "conductivity_over_the_bulk's_if_all_states_had_one_lifetime": 1.27}}, "density_of_states_at_the_chemical_potential_per_eV_and_atom_of_the_conductor": 1.25, "the_bulk's_density_of_states": 0.406}}, "agreement_on_the_conductance_per_area": {"[010]": {"range_across_methods_as_percent_of_their_mean": 33, "it_is": "above the bulk's in every method"}, "[001]": {"range_across_methods_as_percent_of_their_mean": 33, "it_is": "above the bulk's in every method"}}, "inside_the_film": {"about": "In r²SCAN.", "layers": 3, "spacings_of_the_top_layers_in_the_bulk_and_here_A": [[1.238, 1.172], [1.238, 1.172]]}, "structure_in_r²SCAN": {"repeat_A": [[4.9501, 0.0, 0.0], [0.0, 4.9501, 0.0]], "currents'_directions": {"[010]": [1.0, 0.0, 0.0], "[001]": [0.0, 1.0, 0.0]}, "atoms_A": [["Mo", 1.22, 0.0, 7.713], ["Mo", 3.73, 0.0, 7.713], ["Al", 2.475, 2.475, 7.309], ["Mo", 0.0, 2.475, 8.75], ["Mo", 2.475, 3.695, 9.787], ["Mo", 2.475, 1.255, 9.787], ["Al", 0.0, 0.0, 10.191]], "their_moments_muB": [0.21, 0.21, 0.0, -0.1, 0.21, 0.21, 0.0]}, "notes_on_the_results": {"doubts": ["It has moments in r²SCAN, unlike the bulk in these runs. r²SCAN tends to overestimate a metal's moments, so they may be too large or spurious.", "The methods differ by over half on the largest moment, which is part of their spread."]}, "run_times": ["r²SCAN relaxation of a bulk crystal, in VASP, 4 runs (1 to 8 atoms): 12 to 125 s each on 16 vCPUs (AMD EPYC).", "r²SCAN bands of a bulk crystal, in VASP (8 atoms): 304 s on 32 vCPUs (AMD EPYC).", "PBEsol relaxation of a bulk crystal, in VASP, 4 runs (1 to 8 atoms): 6 to 59 s each on 16 vCPUs (AMD EPYC, Intel Xeon).", "PBEsol bands of a bulk crystal, in VASP (8 atoms): 100 s on 32 vCPUs (AMD EPYC).", "RPBE relaxation of a bulk crystal, in VASP, 4 runs (1 to 8 atoms): 6 to 46 s each on 16 vCPUs (AMD EPYC, Intel Xeon).", "RPBE bands of a bulk crystal, in VASP (8 atoms): 127 s on 32 vCPUs (Intel Xeon).", "PBEsol bands with spin–orbit coupling of a bulk crystal, in VASP (8 atoms): 457 s on 32 vCPUs (Intel Xeon).", "PBEsol relaxation of a film, in VASP, 2 runs (7 atoms): 90 to 332 s each on 16 vCPUs (AMD EPYC).", "r²SCAN relaxation of a film, in VASP, 2 runs (7 atoms): 178 to 570 s each on 16 vCPUs (AMD EPYC).", "r²SCAN single point of a film, in VASP, 3 runs (7 atoms): 209 to 380 s each on 16 vCPUs (AMD EPYC, Intel Xeon).", "r²SCAN bands of a film, in VASP (7 atoms): 4,294 s on 16 vCPUs (Intel Xeon).", "r²SCAN single point of a bulk crystal, in VASP, 2 runs (1 to 8 atoms): 20 to 299 s each on 16 vCPUs (AMD EPYC).", "PBEsol bands of a film, in VASP (7 atoms): 3,111 s on 16 vCPUs (AMD EPYC).", "PBEsol single point of a film, in VASP (7 atoms): 116 s on 16 vCPUs (AMD EPYC).", "PBEsol single point of a bulk crystal, in VASP, 2 runs (1 to 8 atoms): 5 to 150 s each on 16 vCPUs (AMD EPYC, Intel Xeon).", "RPBE bands of a film, in VASP (7 atoms): 1,048 s on 16 vCPUs (AMD EPYC).", "RPBE single point of a film, in VASP (7 atoms): 235 s on 16 vCPUs (AMD EPYC).", "RPBE single point of a bulk crystal, in VASP, 2 runs (1 to 8 atoms): 37 to 211 s each on 16 vCPUs (AMD EPYC).", "PBEsol bands with spin–orbit coupling of a film, in VASP (7 atoms): 7,598 s on 16 vCPUs (AMD EPYC)."]}